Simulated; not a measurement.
{"formula": "ErFe5P3", "space_group": "Pnma", "property": "orbital make-up of the electronic states", "method": {"name": "r²SCAN, with Löwdin's projections of the states", "program": "our DFT code", "known_error": "In our tests on 61 crystals, our DFT code and VASP agreed within 0.05 eV on a centre and 1 point on a share nine times in ten, but another choice of orbitals often changes a share by 10 to 60% of itself, and typically moves a centre by 0.1 eV, or by 0.3 for an early metal's d and 0.7 for a metal's p."}, "notes": ["Our DFT code projects the states on free atoms' orbitals, made orthogonal by Löwdin's method, and our own script averages over energy, so counts and shares are approximate.", "A shell's centre is the mean energy of the middle 80% of its filled states, over all its element's atoms, and its marks are the means around their 10% and 90% points. Its count includes its share of the bonds, so a formally empty shell has one too.", "Energies are from the Fermi level, and states are counted down to −12 eV, or −17 for Er 5d and P 3p. A shell may have gaps between its marks, so its centre is a mean and needn't be a level. Weight in a distant band can pull a mark far out, and the centre too.", "Densities of states are of both spins, and are converged to about 5%, except beside narrow peaks and in dips. Those at the Fermi level are averaged over about 0.1 eV, so beside a steep edge they take in its tail.", "The rest of the states lies in shells that aren't named, such as most elements' outer s, or in no orbital, as between the atoms. Most metals' empty p shells aren't projected on, so their neighbours' counts and shares take in part of that weight.", "The d shell of Er is wide enough to take in part of the neighbours' states, so its weight in the filled states and at the Fermi level can be too high.", "The remaining notes are on the crystal's structure and ground state.", "Er is calculated as trivalent, with its 4f electrons held in the core, so their moment and levels are left out. Its PAW file is pslibrary's, regenerated with an added f projector that was set by agreement with VASP.", "r²SCAN puts the magnetic metals Cr, Fe and Co too low in energy beside many of their compounds, so one that has been made can seem unstable, most of all where that element is among its competing phases.", "r²SCAN can give a metal moments that are too large, or that the real one lacks, and can choose the wrong order."], "values": {"filled_shells": {"Er 5d": {"electrons_per_atom": 2.5, "centre_eV": null, "lower_mark_eV": null, "upper_mark_eV": -0.8}, "Fe 3d": {"electrons_per_atom": 6.8, "centre_eV": -3.03, "lower_mark_eV": -5.4, "upper_mark_eV": -0.9}, "P 3p": {"electrons_per_atom": 3.9, "centre_eV": -5.2, "lower_mark_eV": -7.2, "upper_mark_eV": -1.9}}, "states_at_the_fermi_level_per_eV_per_atom": 0.46, "mean_states_per_eV_per_atom_in_ranges_from_the_fermi_level": {"−1.5 to 0 eV": 0.57, "−0.3 to 0 eV": 0.43, "0 to 0.3 eV": 0.52, "0 to 1.5 eV": 0.82}, "shares_at_the_fermi_level_percent": {"Fe 3d": 76, "P 3p": 10, "Er 5d": 7, "the rest": 7}, "states_at_the_fermi_level_per_eV_per_atom_of_its_element": {"Er 5d": 0.28, "Fe 3d": 0.63, "P 3p": 0.14}}, "structure": {"cell": {"a": 12.247, "b": 3.606, "c": 10.703}, "sites": [["Er", "4c", 0.2079, 0.25, 0.0867], ["Fe", "4c", 0.1832, 0.25, 0.789], ["Fe", "4c", 0.1903, 0.25, 0.38], ["Fe", "4c", 0.4349, 0.25, 0.9632], ["Fe", "4c", 0.4763, 0.25, 0.2202], ["Fe", "4c", 0.4959, 0.25, 0.5891], ["P", "4c", 0.1165, 0.25, 0.5877], ["P", "4c", 0.3782, 0.25, 0.7615], ["P", "4c", 0.3795, 0.25, 0.4123]], "relaxed_in": "r²SCAN", "starting_structure": "a calculated one from the Materials Project"}, "ground_state": {"method": "r²SCAN", "program": "our DFT code", "energy_above_hull_meV_per_atom": 10, "magnetic_order_without_4f_moments": "antiferromagnetic"}, "notes_on_the_results": {"notes": ["Part of Er 5d lies far down, among the s bands, which pull its lower mark down to −10.3 eV, and can pull its centre too, which comes out at −3.86 eV, so neither is given as a value.", "Within 1.5 eV of the Fermi level the density of states, per eV and atom and averaged over about 0.1 eV, is highest (1.02) at +0.70 eV. Within 1.5 eV of the Fermi level it is lowest (0.41) at −0.30 eV."]}, "run_times": {"this_property": ["Our DFT code, r²SCAN single point with density of states (36 atoms, 120 k-points, 648-point k-mesh for the density of states, spin-polarised): 9.7 min on 16 vCPUs (AMD EPYC)."]}}